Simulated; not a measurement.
{"formula": "NpBr6Cl", "space_group": "C2/m", "property": "magnetic ground state among collinear orders", "method": {"name": "r²SCAN+rVV10", "program": "dft", "known_error": "On compounds of Ce, Yb and the actinides in our tests, it told rightly whether a magnet has a net moment or is an antiferromagnet in 29 of 41, and gave moments to 30 of 43 that have no magnetic order."}, "notes": ["The moments are spins alone, and a site's is that within a sphere whose radius is about 0.4 of its atom's shortest bond.", "A label such as Br2 counts that element's sites, in the structure's order.", "The values with spin–orbit coupling rest on a further run, with no atom moved and the spins started along c. All the others leave it out. A small change in an actinide's spin doesn't show that the coupling matters little.", "A partly filled 5f shell has several states in r²SCAN, and a calculation can end in one that is up to 0.1 eV per atom above the lowest, with another gap and another ranking of the magnetic orders.", "The moments on neptunium are the spins alone, without the orbital moment, which opposes the spin and is usually as large or larger. The real moments on neptunium, and their order, may be quite different, or they may vanish.", "r²SCAN puts the filled 5f levels of neptunium too high and the empty ones too low, so the real gap may be much wider than r²SCAN's, as it was by 1.5 to 2 eV in our tests of three dioxides."], "caution": "Some of these results are doubtful; see the notes after them.", "structure": {"cell": {"a": 12.427, "b": 10.212, "c": 5.328, "beta": 115.31}, "sites": [["Np", "2a", 0, 0, 0], ["Br", "4i", 0.469, 0, 0.677], ["Br", "8j", 0.1642, 0.182, 0.1614], ["Cl", "2c", 0, 0, 0.5]], "relaxed_in": "r²SCAN+rVV10", "starting_structure": "a calculated one from the Alexandria database"}, "values": {"magnetic_order": "antiferromagnetic", "kind_of_order_is_decided_in_this_method": true, "net_moment_μB_per_formula_unit": 0.0, "site_moments_μB": {"Np": [2.37, -2.37], "Br2": [0.1, -0.1]}, "with_spin_orbit": {"sizes_of_spin_moments_μB": {"Np": 2.14}}, "without_it_on_the_same_k_points": {"sizes_of_spin_moments_μB": {"Np": 2.37}}}, "ground_state": {"method": "r²SCAN+rVV10", "program": "dft", "energy_above_hull_meV_per_atom": 102}, "notes_on_the_results": {"notes": ["By their coarse meshes of k-points, the list's energies can be several meV off.", "Spins are parallel out to 5.33 Å, and opposed in 3/4 of the Np–Np pairs at 8.04 Å and in half at 10.21 Å. The pairs that Cl bridges at over 140° are Np–Cl–Np at 5.33 Å (180°), all parallel.", "This is the lowest state found from 13 collinear starts. The list's distances and energies, per Np, are from rougher runs with fewer k-points, on the structure relaxed from parallel spins. With the two compared states relaxed and with the full k-points, this state lies 5.4 meV per Np below parallel spins. The list leaves out further states, from −1.0 up."]}}